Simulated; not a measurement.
{"film": "amorphous Ga₂O₃", "defect": "an oxygen vacancy", "method": "Plane-wave PAW DFT in VASP 6.6.1, with the potentials In_d, Ga_d_GW, Zn, O and H, at 450 eV, in a periodic amorphous cell of about 72 metal atoms, made self-consistent at the one k-point (¼, ¼, ¼). Each run begins with a rough one in PBEsol, which in a charged cell gives a BRMIX warning, as it starts from neutral atoms. Every run is a single point at a structure that r²SCAN relaxed in our DFT code, in a cell that a learned potential had quenched. A defect's structure is a minimum from a search about one site. It needn't be the lowest there, nor its charge the stable one. The cell has one defect for about 100 O, and a uniform background cancels any charge. Its O are matched to the perfect film's by the least movement, which also names any vacant site, and a distance from the defect is from the nearest of that site and its H. r²SCAN and LAK are meta-GGAs, and HSE06 is a screened hybrid. A hyperfine coupling, as ESR or ENDOR sees it, is between the cell's one unpaired electron and a nucleus, with the atoms at rest, scalar relativity and no spin–orbit coupling. It has an isotropic (Fermi contact) part and a dipolar one, and its principal values include both. The core's polarisation is included for O, and left out for the metals. The nuclear g-factors are 5.586 for ¹H, −0.758 for ¹⁷O, 1.231 for ¹¹⁵In, 1.344 for ⁶⁹Ga and 0.350 for ⁶⁷Zn, from PySCF's table. An atom's spin is that within its own sphere, so the atoms' spins add up to less than one, and H's small sphere holds only about 37% of a neutral H atom's. The spread is the share of the atoms over which the spin lies, by the participation ratio of their spins' sizes. The pattern's standard deviation is that in field of all the ESR lines together, resolved splittings included, from the couplings of all the cell's In, Ga and H, taken as those isotopes, over all directions, at a g of 2 and in a much greater field. It isn't one line's width, and where one nucleus gives most of it, ESR may see separate lines. In, Ga and Zn count as bonded to O within 2.65, 2.35 and 2.5 Å, and to H within 2.45, 2.2 and 2.25, and H to O within 1.3.", "film's_making": "The film is modelled by 8 cubic, periodic and stoichiometric cells of 180 atoms, with no surface and no hydrogen of their own. A learned potential cooled each from a melt, at 10 K/ps from 1,900 to 700 K, at no pressure. r²SCAN relaxed the cells to zero pressure, though a cube keeps a shear stress of about 1 GPa, and aged them: it put a vacancy (neutral, and +2) or a proton at each O, or a hydride beside each metal atom, relaxed, undid that and relaxed again, and kept any form that was over 0.04 eV lower with no O–O or metal–metal bond. A wider search can still find lower ones. A sputtered or ALD film isn't made so, and its structure may differ.", "known_errors": "Such a form is almost never the stable one, and many sites have none. Of about 2,100, 99% lay over the mean of the two neighbouring charges in HSE06, and a neutral H atom by 1.7 to 3.2 eV. In eight small radicals in r²SCAN, each element's largest principal values were on average within 3% of those of PySCF with all electrons. In another, whose spin lies in a p orbital of O, r²SCAN's isotropic part there was 50% too large, and HSE06's 4%. At a Zn with spin in its d shell, the core's term that is left out can exceed the isotropic coupling. In six defects' cells in r²SCAN, four k-points moved the largest isotropic coupling by at most 3%, though in three the gap closed, so a larger cell, which wasn't tried, might not hold the electron so. LAK's and HSE06's values are at r²SCAN's structure, and would differ at their own. No second code has repeated a film.", "lab_check": "Against the largest principal values at ten nuclei, of interstitial Zn in ZnSe, H in CaF₂, muonium in MgO and the radicals ZnH, GaO and InO, HSE06's median miss was 5%, with eight within 30%, which passes our bars of 15% and three quarters. r²SCAN's was 5%, and LAK's 6%. But the only Ga and In among them, in GaO and InO, were 46 and 68% too small in HSE06, 30 and 44% in r²SCAN, and 10 and 12% in LAK. We found no measured coupling of a vacancy, or in a film.", "series": "Hyperfine couplings: oxygen vacancies in amorphous Ga₂O₃", "cell": {"name": "cell 5, site 116", "atoms_with_no_defect": "Ga72 O108", "side_Å": 12.87, "film's_density_g/cm³": 5.26}, "charge": "+1", "metals_about_the_vacant_site_in_the_perfect_film": "Ga3", "atoms_within_4_Å_of_the_defect_or_described_below,_by_their_numbers_in_this_cell,_xyz_in_Å": "the vacant site: 0.00 0.00 0.00; Ga 3: 0.74 -1.38 -0.61; O 133: 0.06 1.97 0.19; Ga 35: 1.64 1.12 0.75; O 95: -0.72 -1.95 0.48; Ga 69: -1.80 -0.73 1.43; Ga 12: -0.62 2.02 -1.49; O 96: 2.14 -0.51 1.68; O 131: -2.38 1.10 1.17; O 140: 0.45 -1.63 -2.42; O 86: -0.74 -0.22 2.93; O 104: 0.05 0.94 -2.88; O 162: -3.13 -1.00 -0.15; Ga 57: 0.92 -0.97 3.04; O 124: 1.57 -2.96 -0.05; O 165: -2.45 1.64 -1.61; O 177: 2.90 1.69 -0.41; O 139: 1.38 2.04 2.38; Ga 40: -3.47 0.84 -0.29; Ga 66: -0.01 3.21 1.75; Ga 17: -0.69 -0.60 -3.61; Ga 71: 0.23 -3.54 1.30; Ga 49: 1.33 -2.99 -3.25", "electrons": "one more than O²⁻, OH⁻, H⁻ and H₂ need", "spin's_spread": {"r²SCAN": 0.026, "LAK": 0.027, "HSE06": 0.023}, "atom_with_the_most_spin_in_its_sphere": {"r²SCAN": "Ga 3", "LAK": "Ga 3", "HSE06": "Ga 3"}, "nuclei,_which_are_any_H_and_the_atoms_with_the_most_spin_or_contact_density": [{"nucleus": "⁶⁹Ga of atom 3", "neighbours": "O at 1.85, 1.87 and 1.91 Å; nearest metal Ga at 2.93 Å", "from_the_defect_Å": 1.68, "in_the_perfect_film": "O at 1.80, 1.83, 1.83 and 1.92 Å; nearest metal Ga at 2.85 Å", "moved_from_there_Å": 0.41, "spin_in_s,_p_and_d": {"r²SCAN": "0.148 0.128 0.004", "LAK": "0.152 0.126 0.002", "HSE06": "0.153 0.129 0.007"}, "isotropic_coupling_MHz": {"r²SCAN": 2895, "LAK": 3001, "HSE06": 2944}, "principal_values_MHz": {"r²SCAN": [2815, 2818, 3053], "LAK": [2916, 2919, 3167], "HSE06": [2861, 2865, 3107]}}, {"nucleus": "¹⁷O of atom 95", "neighbours_(and_how_many_O_each_metal_has)": "Ga at 1.88 Å (5 O), Ga at 1.91 Å (3 O), Ga at 2.02 Å (5 O)", "from_the_defect_Å": 2.14, "in_the_perfect_film": "Ga at 1.92 Å (4 O), Ga at 1.97 Å (5 O), Ga at 2.08 Å (5 O), Ga at 2.09 Å (6 O)", "moved_from_there_Å": 0.56, "spin_in_s,_p_and_d": {"r²SCAN": "0.006 0.064 0.000", "LAK": "0.006 0.068 0.000", "HSE06": "0.006 0.062 0.000"}, "isotropic_coupling_MHz": {"r²SCAN": -53.4, "LAK": -55.3, "HSE06": -51.8}, "principal_values_MHz": {"r²SCAN": [-40.2, -40.5, -79.5], "LAK": [-42.6, -42.7, -80.7], "HSE06": [-38.7, -39.2, -77.6]}}, {"nucleus": "¹⁷O of atom 96", "neighbours_(and_how_many_O_each_metal_has)": "Ga at 1.89 Å (5 O), Ga at 1.89 Å (4 O), Ga at 1.94 Å (4 O)", "from_the_defect_Å": 2.77, "in_the_perfect_film": "Ga at 1.84 Å (5 O), Ga at 1.86 Å (4 O), Ga at 2.01 Å (5 O)", "moved_from_there_Å": 0.08, "spin_in_s,_p_and_d": {"r²SCAN": "0.008 0.052 0.000", "LAK": "0.008 0.055 0.000", "HSE06": "0.008 0.049 0.000"}, "isotropic_coupling_MHz": {"r²SCAN": -73.2, "LAK": -74.8, "HSE06": -73.0}, "principal_values_MHz": {"r²SCAN": [-62.2, -62.6, -94.7], "LAK": [-64.1, -64.3, -96.0], "HSE06": [-62.2, -62.7, -94.0]}}, {"nucleus": "⁶⁹Ga of atom 35", "neighbours": "O at 1.80, 1.88, 1.90 and 1.94 Å; nearest metal Ga at 2.84 Å", "from_the_defect_Å": 2.12, "in_the_perfect_film": "O at 1.83, 1.91, 1.94, 1.97 and 2.01 Å; nearest metal Ga at 2.83 Å", "moved_from_there_Å": 0.21, "spin_in_s,_p_and_d": {"r²SCAN": "0.007 0.014 0.010", "LAK": "0.005 0.012 0.010", "HSE06": "0.007 0.016 0.011"}, "isotropic_coupling_MHz": {"r²SCAN": 126, "LAK": 101, "HSE06": 122}, "principal_values_MHz": {"r²SCAN": [110, 111, 157], "LAK": [85, 86, 134], "HSE06": [105, 106, 153]}}, {"nucleus": "⁶⁹Ga of atom 49", "neighbours": "O at 1.83, 1.91, 1.97, 1.98 and 1.98 Å; nearest metal Ga at 2.72 Å", "from_the_defect_Å": 4.62, "in_the_perfect_film": "O at 1.82, 1.93, 1.95, 1.96 and 1.99 Å; nearest metal Ga at 2.69 Å", "moved_from_there_Å": 0.08, "spin_in_s,_p_and_d": {"r²SCAN": "0.002 0.002 0.001", "LAK": "0.002 0.002 0.001", "HSE06": "0.002 0.002 0.001"}, "isotropic_coupling_MHz": {"r²SCAN": 42.8, "LAK": 38.3, "HSE06": 37.5}, "principal_values_MHz": {"r²SCAN": [40.6, 41.0, 46.8], "LAK": [36.0, 36.4, 42.5], "HSE06": [35.4, 35.8, 41.3]}}, {"nucleus": "⁶⁹Ga of atom 66", "neighbours": "O at 1.90, 1.90, 1.92, 1.99 and 2.00 Å; nearest metal Ga at 2.84 Å", "from_the_defect_Å": 3.65, "in_the_perfect_film": "O at 1.89, 1.89, 1.92, 1.93 and 2.01 Å; nearest metal Ga at 2.83 Å", "moved_from_there_Å": 0.12, "spin_in_s,_p_and_d": {"r²SCAN": "0.002 0.002 0.001", "LAK": "0.002 0.002 0.001", "HSE06": "0.002 0.002 0.001"}, "isotropic_coupling_MHz": {"r²SCAN": 37.9, "LAK": 33.6, "HSE06": 31.4}, "principal_values_MHz": {"r²SCAN": [36.2, 36.6, 40.8], "LAK": [31.9, 32.2, 36.8], "HSE06": [29.9, 30.3, 34.1]}}], "ESR_pattern's_standard_deviation_mT": {"whole": {"r²SCAN": 115.9, "LAK": 120.1, "HSE06": 117.8}, "without_the_nucleus_that_adds_most": {"r²SCAN": 6.1, "LAK": 5.0, "HSE06": 5.6}}, "run_times": ["r²SCAN single point with spin, and hyperfine couplings, in VASP (179 atoms): 2,223 s on 16 vCPUs (AMD EPYC).", "LAK single point with spin, and hyperfine couplings, in VASP (179 atoms): 1,635 s on 16 vCPUs (Intel Xeon).", "HSE06 single point with spin, and hyperfine couplings, in VASP (179 atoms): 4,070 s on 32 vCPUs (AMD EPYC)."]}